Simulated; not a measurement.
{"formula": "Zr3Fe8Co", "space_group": "R3m", "property": "orbital make-up of the electronic states", "method": {"name": "r²SCAN, with Löwdin's projections of the states", "program": "our DFT code", "known_error": "In our tests on 61 crystals, our DFT code and VASP agreed within 0.05 eV on a centre and 1 point on a share nine times in ten, but another choice of orbitals often changes a share by 10 to 60% of itself, and typically moves a centre by 0.1 eV, or by 0.3 for an early metal's d and 0.7 for a metal's p."}, "notes": ["Our DFT code projects the states on free atoms' orbitals, made orthogonal by Löwdin's method, and our own script averages over energy, so counts and shares are approximate.", "A shell's centre is the mean energy of the middle 80% of its filled states, over all its element's atoms, and its marks are the means around their 10% and 90% points. Its count includes its share of the bonds, so a formally empty shell has one too.", "Energies are from the Fermi level, and states are counted down to −12 eV, or −17 for Zr 4d. A shell may have gaps between its marks, so its centre is a mean and needn't be a level. Weight in a distant band can pull a mark far out, and the centre too.", "Densities of states are of both spins, and are converged to about 5%, except beside narrow peaks and in dips. Those at the Fermi level are averaged over about 0.1 eV, so beside a steep edge they take in its tail.", "The rest of the states lies in shells that aren't named, such as most elements' outer s, or in no orbital, as between the atoms. Most metals' empty p shells aren't projected on, so their neighbours' counts and shares take in part of that weight.", "The remaining notes are on the crystal's structure and ground state.", "r²SCAN puts the magnetic metals Cr, Fe and Co too low in energy beside many of their compounds, so one that has been made can seem unstable, most of all where that element is among its competing phases.", "r²SCAN can give a metal moments that are too large, or that the real one lacks, and can choose the wrong order."], "values": {"filled_shells": {"Zr 4d": {"electrons_per_atom": 3.2, "centre_eV": -2.44, "lower_mark_eV": -4.6, "upper_mark_eV": -0.8}, "Fe 3d": {"electrons_per_atom": 6.8, "centre_eV": -2.54, "lower_mark_eV": -4.3, "upper_mark_eV": -1.0}, "Co 3d": {"electrons_per_atom": 7.7, "centre_eV": -2.63, "lower_mark_eV": -4.2, "upper_mark_eV": -1.0}}, "states_at_the_fermi_level_per_eV_per_atom": 0.79, "mean_states_per_eV_per_atom_in_ranges_from_the_fermi_level": {"−1.5 to 0 eV": 1.12, "−0.3 to 0 eV": 0.66, "0 to 0.3 eV": 0.72, "0 to 1.5 eV": 0.96}, "shares_at_the_fermi_level_percent": {"Fe 3d": 49, "Zr 4d": 20, "Co 3d": 15, "the rest": 16}, "states_at_the_fermi_level_per_eV_per_atom_of_its_element": {"Zr 4d": 0.64, "Fe 3d": 0.58, "Co 3d": 1.4}}, "structure": {"cell": {"a": 4.93, "c": 24.185}, "sites": [["Zr", "3a", 0, 0, 0], ["Zr", "3a", 0, 0, 0.1288], ["Zr", "3a", 0, 0, 0.511], ["Fe", "3a", 0, 0, 0.3161], ["Fe", "3a", 0, 0, 0.8165], ["Fe", "9b", 0.1672, 0.8328, 0.3987], ["Fe", "9b", 0.1671, 0.8329, 0.9007], ["Co", "3a", 0, 0, 0.6314]], "relaxed_in": "r²SCAN", "starting_structure": "a calculated one from the Alexandria database"}, "ground_state": {"method": "r²SCAN", "program": "our DFT code", "energy_above_hull_meV_per_atom": 80, "magnetic_order": "ferrimagnetic"}, "notes_on_the_results": {"notes": ["Within 1.5 eV of the Fermi level the density of states, per eV and atom and averaged over about 0.1 eV, is highest (1.97) at −1.25 eV. Within 1.5 eV of the Fermi level it is lowest (0.23) at −0.45 eV."]}, "run_times": {"this_property": ["Our DFT code, r²SCAN single point with density of states (12 atoms, 9×9×9 k-mesh, 16×16×16 k-mesh for the density of states, spin-polarised): 3.5 min on 16 vCPUs (AMD EPYC)."]}}